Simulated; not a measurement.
{"formula": "PS3F", "space_group": "Pc", "property": "Pockels effect", "method": {"name": "r²SCAN perturbation theory for χ⁽²⁾, the Raman tensors and the Born charges, and r²SCAN+rVV10 finite displacements for the vibrations at Γ, in a clamped cell at 0 K and at low optical frequency", "program": "The DFT code, with our own scripts for combining those by Veithen, Gonze and Ghosez's formula", "known_error": "In our tests on ten bulk crystals with gaps over 1.5 eV in r²SCAN, a main entry was typically 16% from the measured one and 0.6 to 1.3 times it, but three or four times off against films of AlN and GaN, and other entries were rougher."}, "notes": ["r is in Voigt's notation, with x along a, y along b and z normal to both. Symmetry gives the entries that aren't listed, and all change sign in the inverted crystal.", "Each largest value is over all polarisations of the light and directions of the field. The field's sense, which isn't given, is the one that makes r positive, and its parts' signs follow that.", "A field E changes the refractive index n by −n³rE/2.", "The electrons' and the ions' parts are given for the six largest entries only.", "The remaining notes are on the crystal's structure and ground state.", "The gap in r²SCAN+rVV10 is typically 20 to 30% too narrow, by our tests."], "caution": "The crystal's structure or ground state is in some doubt; see the notes after the results.", "structure": {"cell": {"a": 6.504, "b": 6.433, "c": 6.952, "beta": 129.59}, "sites": [["P", "2a", 0, 0.1981, 0], ["S", "2a", -0.0834, 0.1189, 0.5126], ["S", "2a", 0.2225, 0.2119, 0.872], ["S", "2a", 0.6892, 0.3665, 0.829], ["F", "2a", 0.2371, 0.2566, 0.2774]], "relaxed_in": "r²SCAN+rVV10", "starting_structure": "a calculated one from the Alexandria database"}, "values": {"largest_r_pm_per_V": 13.5, "largest_n3r_pm_per_V": 110, "largest_n3r_over_the_permittivity_along_the_field_pm_per_V": 22.6, "of_the_largest_r": {"light_polarised": "at θ = 86° from z and φ = 0° from x", "field": "at θ = 88° from z and φ = 0° from x", "electrons_part_pm_per_V": 9.1, "ions_part_pm_per_V": 4.41, "clamped_permittivity_along_the_field": 5.11, "vibrations_that_give_most": [{"frequency_cm-1": 58, "part_pm_per_V": 2.22, "kinetic_energy": "83% on S and 10% on P"}, {"frequency_cm-1": 261, "part_pm_per_V": 1.29, "kinetic_energy": "47% on S and 47% on F"}]}, "of_the_largest_n3r_over_the_permittivity": {"light_polarised": "along a", "field": "at θ = 70° from z and φ = 0° from x", "refractive_index": 2.014, "r_pm_per_V": 12.7, "electrons_part_pm_per_V": 8.42, "ions_part_pm_per_V": 4.31, "clamped_permittivity_along_the_field": 4.61, "vibrations_that_give_most": [{"frequency_cm-1": 58, "part_pm_per_V": 2.18, "kinetic_energy": "83% on S and 10% on P"}, {"frequency_cm-1": 261, "part_pm_per_V": 1.02, "kinetic_energy": "47% on S and 47% on F"}]}, "r_pm_per_V": {"r11": -13.5, "r21": 1.9, "r42": 1.38, "r33": -1.09, "r51": -0.87, "r62": 0.77, "r31": -0.73, "r53": -0.62, "r23": 0.47, "r13": -0.31}, "electrons_parts_pm_per_V": {"r11": -9.12, "r21": 0.83, "r42": -0.44, "r33": -0.71, "r51": -0.32, "r62": 0.78}, "ions_parts_pm_per_V": {"r11": -4.33, "r21": 1.06, "r42": 1.83, "r33": -0.39, "r51": -0.55, "r62": -0.01}, "refractive_indices_for_light_polarised": {"at θ = 31° from z and φ = 0° from x": 1.884, "along b": 1.99, "at θ = 59° from z and φ = 180° from x": 2.066}}, "ground_state": {"method": "r²SCAN+rVV10", "program": "dft", "energy_above_hull_meV_per_atom": 79, "magnetic_order": "none"}, "notes_on_the_results": {"notes": ["The electrons' response keeps r²SCAN's own gap, which is about 2.4 eV on its k-mesh, though a mesh can miss the band edges. The cell is clamped, as above its acoustic resonances, so the part that a piezoelectric strain adds is left out.", "The product n³r is largest for about the same light and field as r.", "The remaining notes are on the crystal's structure and ground state.", "The crystal's relaxation moved far from the starting structure."]}, "run_times": {"this_property": ["r²SCAN DFPT Raman tensors and χ⁽²⁾ with their ground state (10 atoms, 4×4×4 k-mesh, further k-points of its own for the field's response): 71 s on 16 vCPUs (Intel Xeon).", "r²SCAN+rVV10 finite-difference Γ-point phonons with their ground state (10 atoms, 72 k-points): 2.2 min on 16 vCPUs (Intel Xeon).", "r²SCAN DFPT permittivity and Born charges with their ground state (10 atoms, 72 k-points, further k-points of its own for the field's response): 12 s on 16 vCPUs (Intel Xeon).", "Together these used 58 vCPU-minutes."]}}